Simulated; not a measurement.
{"what": "Modifying a surface, as before an etch: added H, on bare Mo(211)", "coverage": "24 H atoms in the cell, which is 24.8 per nm², or 3 for each (1×1) cell of the unreconstructed face", "series": "The coverage changes, through 1, 2, 4, 6, 8, 12, 16 and 24 in the cell.", "method": "Plane-wave PAW DFT in our DFT code, with a smooth cutoff centred on 570 eV, a shifted 3×4 mesh, a dipole correction, and Gaussian smearing of 0.2 eV, extrapolated to zero. Slabs and gases were relaxed in r²SCAN+rVV10. RPBE and rev-vdW-DF2 are single points on the r²SCAN+rVV10 structures and lattice, and of those only rev-vdW-DF2 has dispersion. The cell keeps the untreated lattice, so a modified layer can be strained. Energies have no zero-point, thermal or spin–orbit terms, and none is a barrier. Each slab's energy had a search for lower electronic states, spin-polarised ones included. Each gas is the lowest of a few shapes, in each functional's own lowest spin, which needn't be the measured ground state.", "starting_surface": "Mo₆₄, over 96.8 Å². The slab was cut from the bulk crystal, with 8 atomic layers. The lowest 3 are held at the bulk's places.", "search": "Basin hopping with short anneals, on the learned potentials PET-MAD-XS and PET-MAD-S (1.6), which have no spin, tried 22,759 structures, with the added atoms on the surface, in its bonds and beneath it. The lowest structures with other added elements were also tried here, first on a learned potential. The surface's own atoms could move, but none was added or lost. A structure didn't count if a molecule had come off (but for a hydride that hydrogen bonds hold), if two like added atoms had bonded, if one lay among the held atoms, or if it stood over 6 Å above the starting top. DFT calculated 8 of them and relaxed 7, with PET-MAD-S choosing the optimiser's steps. 8 others went uncalculated, for want of time. The lowest in this cell needn't be the real surface's form, nor one that it can reach.", "known_errors": "This kind's check against measurements passed for structures, and missed for energies and levels. In r²SCAN+rVV10, 25 bond lengths of adatoms on metals, Si and Ge were off by a mean 1.3% (0.03 Å), and the commonest site was right in all 30 layers, though for I on Ni(100) the lowest structure was a rebuilt one, and not the measured overlayer. It overbound H, O, Cl and I on metals by a mean 12% of the bond to the free atom (0.41 eV in 14 cases, against a mark of 8%), and by 28% in the four with a halogen. On those 14, rev-vdW-DF2 erred by 12% and RPBE by 5%. They take the lowest calculated coverage, which can be below the measured one. In r²SCAN+rVV10, eight changes of a work function, ionisation energy or electron affinity were off by a mean 38% (0.51 eV, against a mark of 25%), and 11 of 12 measured signs were right. The largest error was 87% (2.6 eV), for O on diamond, where the search found a rebuilt layer that the real surface needn't have. Against nine measured enthalpies of reactions among main-group gases, the bare electronic energies were off by a mean 2% (0.16 eV) in r²SCAN+rVV10, 8% in RPBE, 5% in rev-vdW-DF2 and 2% in HSE06. Against four of tungsten's fluorides, which also lack spin–orbit coupling, r²SCAN+rVV10 overbound by a mean 7% (0.9 eV). Removal energies haven't been checked against measurements, and aren't etch rates. They can jump by several eV between coverages, with how well the hole heals. Of about 1,600 whose remaining atoms another calculation also reached, a fifth were over 10% lower with the rest in its lowest known form. RPBE's removal energies can be far below the others'. In one test each on Si, TiN and HfO₂, relaxing the slabs in RPBE at its own volume raised them by 1, 5 and 19% (up to 0.65 eV), which closed under a fifth of that difference. A second search, twice as hard and from another seed, ended over 0.05 eV a cell above or below the first in 3 of 78 plain overlayers, and in 33 of 76 rebuilt layers. Those 33 differed by a median 3% of the mean reaction energy (0.04 eV), and four by over 10%. On the same structures and one k-point, VASP differed from our DFT code by a mean 0.7% in both 173 reaction energies (0.01 eV) and 100 removal energies (0.03 eV).", "doubts": ["Some of these results are doubtful; see the notes after them."], "lowest_structure_in_r²SCAN+rVV10": "The added atoms lie on the surface, and break none of its back bonds.", "reaction_energies_eV (negative is downhill)": [{"reaction": "1/2 H₂(g) → H(surface)", "mean_from_the_starting_surface": {"r²SCAN+rVV10": -0.43, "RPBE": -0.22, "rev-vdW-DF2": -0.35}, "methods_on_its_sign": "they agree", "mean_from_16_to_24_in_the_cell": {"r²SCAN+rVV10": 0.13, "RPBE": 0.32, "rev-vdW-DF2": 0.16}}, {"reaction": "H(g) → H(surface)", "mean_from_the_starting_surface": {"r²SCAN+rVV10": -2.76, "RPBE": -2.5, "rev-vdW-DF2": -2.78}, "methods_on_its_sign": "they agree"}], "taking_off_an_atom": {"about": "The energy to take one atom of the surface into the gas, alone or with ligands from within 5 Å. PET-MAD-S ranked up to 12 unlike atoms that have enough within that reach, mostly with only their own and the nearest others, and DFT relaxed what the easiest of those left behind. That had no further search, so each value is an upper bound on its reaction's energy in this cell. A lone atom was taken from a modified site. Bonds and moves are net changes, since a like atom can drop into the hole. Only these products were tried.", "from_this_surface": [{"leaves_as": "MoH(g)", "its_unpaired_electrons_in_r²SCAN+rVV10": 5, "energy_eV": {"r²SCAN+rVV10": 5.89, "RPBE": 5.21, "rev-vdW-DF2": 6.42}, "methods_on_the_sign": "they agree", "bonds_cut": {"Mo–Mo": 5, "Mo–H": 5}, "its_ligands": "It had 1 of its 1 ligand already.", "atoms_tried": 12, "largest_move_of_the_rest_Å": 1.56, "doubts": ["Some of these results are doubtful; see the notes after them."], "notes_on_the_results": {"doubts": ["It's magnetic in r²SCAN+rVV10 (1.6 μB over all atoms) but hardly or not at all in RPBE, so that may be r²SCAN's known excess of magnetism."]}}], "from_the_starting_surface": [{"leaves_as": "Mo(g)", "its_unpaired_electrons_in_r²SCAN+rVV10": 6, "energy_eV": {"r²SCAN+rVV10": 7.0, "RPBE": 6.47, "rev-vdW-DF2": 7.65}, "methods_on_the_sign": "they agree", "bonds_cut": {"Mo–Mo": 5}, "atoms_tried": 3, "largest_move_of_the_rest_Å": 0.06, "doubts": ["Some of these results are doubtful; see the notes after them."], "notes_on_the_results": {"doubts": ["It's magnetic in r²SCAN+rVV10 (1.6 μB over all atoms) but hardly or not at all in RPBE, so that may be r²SCAN's known excess of magnetism.", "In r²SCAN+rVV10 the program warned of: unconfirmed state.", "In RPBE the program warned of: unconfirmed state.", "In rev-vdW-DF2 the program warned of: unconfirmed state."]}}]}, "the_modified_layer": {"about": "All in r²SCAN+rVV10, as means over each group. For the surface's own atoms, two numbers are the values before and after the modification. Bonds are judged by distance. A back bond joins two of the starting surface's atoms, other than H and terminal groups, and counts as broken once it's 25% longer or another atom has gone into it. ICOHP (more negative for a stronger covalent bond, and not a bond energy) and the bond order ICOBI come from our DFT code's own, still provisional projection, and compare only between bonds of the same elements. Bader's charges are left out where their basins are in doubt. Löwdin's depend on the projection, and show only trends.", "added_atoms": [{"atoms": "10 H, bonded to 2 Mo", "height_over_those_Å": 1.21, "Bader_charge_e": -0.37, "Löwdin_charge_e": -0.19, "H–Mo": {"length_Å": 1.889, "range_Å": [1.82, 1.94], "ICOHP_eV": -2.04, "ICOBI": 0.33}}, {"atoms": "10 H, bonded to 3 Mo", "height_over_those_Å": 0.81, "Bader_charge_e": -0.39, "Löwdin_charge_e": -0.14, "H–Mo": {"length_Å": 1.914, "range_Å": [1.83, 2.09], "ICOHP_eV": -1.69, "ICOBI": 0.24}}, {"atoms": "3 H, bonded to 3 Mo", "height_over_those_Å": 0.92, "Bader_charge_e": -0.38, "Löwdin_charge_e": -0.14, "H–Mo": {"length_Å": 1.931, "range_Å": [1.85, 2.03], "ICOHP_eV": -1.63, "ICOBI": 0.22}}, {"atoms": "1 H, bonded to 1 Mo", "height_over_those_Å": 1.48, "Bader_charge_e": -0.24, "Löwdin_charge_e": -0.11, "H–Mo": {"length_Å": 1.699, "ICOHP_eV": -3.36, "ICOBI": 0.7}}], "lowest_and_highest_added_atom_over_the_starting_top_Å": [0.14, 1.85], "mean_distance_to_the_nearest_like_added_atom_Å": {"H": 1.94}, "the_surface's_atoms": [{"atoms": "3 Mo, bonded to 2 H of the added atoms", "rise_Å": -0.01, "Bader_charge_e": [0.05, 0.32], "change_of_Löwdin_charge_e": 0.14, "back_bonds_an_atom": {"before": 7.0, "kept": 7.0}, "kept_back_bonds": {"to": "Mo", "length_Å": [2.704, 2.715], "ICOHP_eV": [-2.13, -2.0], "ICOBI": [0.56, 0.501]}}, {"atoms": "5 Mo, bonded to 3 H of the added atoms", "rise_Å": -0.01, "Bader_charge_e": [0.05, 0.38], "change_of_Löwdin_charge_e": 0.13, "back_bonds_an_atom": {"before": 7.0, "kept": 7.0}, "kept_back_bonds": {"to": "Mo", "length_Å": [2.704, 2.737], "ICOHP_eV": [-2.13, -1.9], "ICOBI": [0.56, 0.47]}}, {"atoms": "2 Mo, bonded to 4 H of the added atoms", "rise_Å": 0.13, "Bader_charge_e": [-0.16, 0.63], "change_of_Löwdin_charge_e": 0.33, "back_bonds_an_atom": {"before": 5.0, "kept": 5.0}, "kept_back_bonds": {"to": "Mo", "length_Å": [2.644, 2.69], "ICOHP_eV": [-2.58, -2.0], "ICOBI": [0.743, 0.55]}}, {"atoms": "5 Mo, bonded to 5 H of the added atoms", "rise_Å": 0.18, "Bader_charge_e": [-0.16, 0.71], "change_of_Löwdin_charge_e": 0.35, "back_bonds_an_atom": {"before": 5.0, "kept": 5.0}, "kept_back_bonds": {"to": "Mo", "length_Å": [2.644, 2.716], "ICOHP_eV": [-2.58, -1.89], "ICOBI": [0.743, 0.511]}}, {"atoms": "1 Mo, bonded to 6 H of the added atoms", "rise_Å": 0.37, "Bader_charge_e": [-0.16, 0.95], "change_of_Löwdin_charge_e": 0.32, "back_bonds_an_atom": {"before": 5.0, "kept": 5.0}, "kept_back_bonds": {"to": "Mo", "length_Å": [2.645, 2.837], "ICOHP_eV": [-2.58, -1.4], "ICOBI": [0.743, 0.356]}}], "broken_back_bonds_in_the_cell": 0, "the_cell's_net_and_summed_absolute_moments_μB": {"before": [0.0, 1.5], "after": [0.65, 0.7], "note": "0.7 of that last sum lies on the held atoms at the slab's back, and not in the modified layer."}}, "levels_eV": {"work_function_before_and_after": {"r²SCAN+rVV10": [4.2, 5.04], "RPBE": [3.93, 4.83], "rev-vdW-DF2": [4.35, 5.15]}, "its_change": {"r²SCAN+rVV10": 0.84, "RPBE": 0.9, "rev-vdW-DF2": 0.8}}, "other_structures": {"others_that_r²SCAN+rVV10_relaxed_to_within_0.01_to_0.2_eV_a_cell": 0, "some_with_other_sites_or_bonds (which needn't be the next lowest)": [{"r²SCAN+rVV10_energy_above_this_one_eV_a_cell": 0.23, "added_atoms": "14 H bonded to 3 Mo; 9 H bonded to 2 Mo; 1 H bonded to 1 Mo. Broken bonds of the surface's own: 0."}, {"r²SCAN+rVV10_energy_above_this_one_eV_a_cell": 0.58, "added_atoms": "14 H bonded to 3 Mo; 9 H bonded to 2 Mo; 1 H bonded to 4 Mo, with at least one of those over 0.6 Å above it. Broken bonds of the surface's own: 0."}]}, "structure": {"about": "Relaxed in r²SCAN+rVV10, in Cartesian Å, and without its 32 deepest atoms.", "cell": [[10.891, 0.0, 0.0], [0.0, 8.893, 0.0], [0.0, 0.0, 28.0]], "added": ["H 8.96 3.46 12.63", "H 2.22 0.09 12.30", "H 10.41 4.88 12.24", "H 4.94 4.92 12.20", "H 4.96 0.15 12.19", "H 7.66 4.99 12.18", "H 10.34 0.68 12.17", "H 7.68 0.58 12.13", "H 2.26 3.78 12.11", "H 4.09 7.10 11.53", "H 1.19 1.86 11.50", "H 7.65 7.63 11.42", "H 10.31 7.64 11.39", "H 4.87 3.15 11.38", "H 7.53 3.17 11.37", "H 2.26 5.69 11.35", "H 10.44 3.14 11.26", "H 2.06 7.65 11.20", "H 5.99 6.40 11.08", "H 3.29 1.75 11.05", "H 8.82 6.12 11.03", "H 5.96 1.79 11.03", "H 8.75 1.88 11.00", "H 0.44 6.26 10.92"], "others": ["Mo 9.01 4.30 11.15", "Mo 0.80 0.16 10.99", "Mo 3.57 8.75 10.97", "Mo 9.05 0.02 10.95", "Mo 0.90 4.44 10.94", "Mo 6.25 4.51 10.93", "Mo 3.59 4.40 10.92", "Mo 6.34 0.00 10.91", "Mo 1.80 2.19 9.73", "Mo 7.27 6.64 9.73", "Mo 4.51 2.21 9.73", "Mo 4.53 6.69 9.73", "Mo 7.24 2.20 9.69", "Mo 1.80 6.62 9.68", "Mo 9.97 6.67 9.67", "Mo 9.96 2.19 9.63", "Mo 5.49 4.45 8.42", "Mo 0.03 4.43 8.41", "Mo 5.48 8.88 8.41", "Mo 2.75 0.00 8.40", "Mo 0.05 8.87 8.40", "Mo 2.77 4.44 8.40", "Mo 8.20 4.47 8.38", "Mo 8.21 8.89 8.38", "Mo 6.36 6.67 7.17", "Mo 6.37 2.23 7.17", "Mo 3.65 2.22 7.16", "Mo 3.65 6.66 7.16", "Mo 9.10 6.66 7.15", "Mo 0.93 2.23 7.15", "Mo 9.09 2.22 7.15", "Mo 0.92 6.67 7.14"]}, "notes_on_the_results": {"doubts": ["It's magnetic in r²SCAN+rVV10 (0.7 μB over all atoms) but hardly or not at all in RPBE, so that may be r²SCAN's known excess of magnetism.", "Of the starting surface: It's magnetic in r²SCAN+rVV10 (1.5 μB over all atoms) but hardly or not at all in RPBE, so that may be r²SCAN's known excess of magnetism."]}, "run_times": ["r²SCAN+rVV10 relaxation of the starting surface in our DFT code, with other functionals' single points (64 atoms): 2,673 s on 32 vCPUs (AMD EPYC).", "r²SCAN+rVV10 relaxations of a gas in our DFT code, with other functionals' single points, 4 runs (1 to 2 atoms): 29 to 1,322 s each on 8 vCPUs (AMD EPYC).", "relaxations with the treatment undone, on the learned potential PET-MAD-S (1.6): 21 s on 32 vCPUs (AMD EPYC 9755).", "r²SCAN+rVV10 relaxations of the surfaces that products leave behind, in our DFT code, with other functionals' single points, 3 runs (63 to 86 atoms): 2,198 to 13,380 s each on 32 vCPUs (AMD EPYC, AMD EPYC 9755).", "basin hopping on the learned potentials PET-MAD-XS and PET-MAD-S (1.6), 2 runs (88 atoms): 1,331 to 2,435 s each on 16 vCPUs (AMD EPYC, Intel Xeon).", "r²SCAN+rVV10 relaxations of a coverage's candidates in our DFT code, with other functionals' single points, 2 runs (88 atoms): 20,613 to 25,876 s each on 32 vCPUs (AMD EPYC, Intel Xeon Platinum 8375C).", "relaxations with a learned potential, and not DFT (88 atoms): 1 s on one shared H100."]}